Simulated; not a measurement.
{"formula": "MgRu2Al2", "space_group": "P4/mbm", "property": "relaxed structure and formation energy", "method": {"name": "r²SCAN", "program": "dft", "known_error": "On alloys and other crystals with few anions or none in our tests, it missed measured formation enthalpies by 0.05 eV per atom and volumes by 1.5% on average. Its competing phases and elements may have used any of our builds. Put on one zero, their energies agreed within 0.13 meV per atom in nine of ten, but about one magnetic run in fifty ended in another state."}, "notes": ["A learned potential took the relaxation's first steps, and DFT finished it. No distortion of lower symmetry was looked for, except any that an order of spins or orbitals brings, so the crystal may be unstable against one.", "The hull is built from a list of measured and predicted phases of these elements, in the same method. Most of those were relaxed by a learned potential and then loosely by DFT, which in a few left the potential's cell as it was.", "In our tests the cohesive energies of 22 transition metals missed by 0.4 eV per atom on average, and a compound carries its elements' errors in proportion.", "The states at the Fermi level are averaged over about 0.1 eV.", "The formation energy is relative to hcp Mg, hcp Ru and fcc Al.", "Our list of phases has no other structure of this formula, so none was compared."], "values": {"formation_energy_eV_per_atom": -0.49, "energy_above_hull_meV_per_atom": 82, "cohesive_energy_eV_per_atom": 4.79, "band_gap_eV": 0.0, "states_at_fermi_level_per_eV_per_atom": 0.3, "unenhanced_sommerfeld_coefficient_mJ_per_K2_per_mol_of_atoms": 0.72, "density_g_per_cm3": 6.39, "volume_Å3_per_atom": 14.58, "magnetic_order": "none", "dimensions_of_bonding": 3, "is_polar": false, "nearest_neighbours_Å": {"Ru–Al": 2.53, "Mg–Al": 2.7}, "neighbours": {"Mg": "4 Al at 2.70 Å, 8 Ru at 3.01 Å and 2 Mg at 3.05 Å", "Ru": "6 Al (2 at 2.53 and 4 at 2.55 Å), 4 Mg at 3.01 Å and 3 Ru (2 at 3.05 and 1 at 3.16 Å)", "Al": "6 Ru (2 at 2.53 and 4 at 2.55 Å), 1 Al at 2.59 Å and 2 Mg at 2.70 Å"}, "lowest_mixture_of_other_formulas": [{"formula": "MgRu5Al6", "space_group": "Immm", "share_of_atoms": 0.8, "formation_energy_eV_per_atom": -0.687, "structure_is_by_analogy": true}, {"formula": "Mg3Ru2", "space_group": "P4_132", "share_of_atoms": 0.167, "formation_energy_eV_per_atom": -0.138, "structure_is_from": "the Materials Project"}, {"formula": "Mg", "share_of_atoms": 0.033}], "energy_above_that_mixture_meV_per_atom": 82}, "structure": {"cell": {"a": 6.917, "c": 3.047}, "sites": [["Mg", "2a", 0, 0, 0], ["Ru", "4h", 0.1617, 0.6617, 0.5], ["Al", "4g", 0.3676, 0.8676, 0]], "relaxed_in": "r²SCAN", "before_relaxation": {"source": "a calculated one from the Alexandria database", "space_group": "P4/mbm", "cell": {"a": 6.973, "c": 3.065}, "sites": [["Mg", "2a", 0, 0, 0], ["Ru", "4h", 0.1617, 0.6617, 0.5], ["Al", "4g", 0.3674, 0.8674, 0]]}}, "notes_on_the_results": {"notes": ["No lower state came from starting with parallel spins."]}, "run_times": {"relaxation_and_ground_state": ["The learned potential PET-MAD, first guess at the structure, which DFT may not use (10 atoms): 15 s on 4 vCPUs (Intel Xeon).", "r²SCAN single point, 5 runs (10 atoms): from 5 s (216 k-points, light settings) to 21 s (550 k-points) on 4 vCPUs, summing to 62 s.", "r²SCAN relaxation (10 atoms, 252 k-points, 5 steps): 20 s on 4 vCPUs (Intel Xeon).", "r²SCAN single point with band energies (10 atoms, 288 k-points, bands at 168 k-points): 9 s on 16 vCPUs (AMD EPYC).", "Together these used 8.9 vCPU-minutes."]}}